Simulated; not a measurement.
{"formula": "Co3Pt7", "space_group": "C2/m", "property": "magnetic moments under pressure", "method": {"name": "r²SCAN, from cells of slightly less and more volume with the shape and atoms relaxed, at 0 K", "program": "dft", "known_error": "In our tests of r²SCAN on three strongly magnetic metals, the net moment's fall with pressure was within 12% of the measured one in two of them, but three times too small in YFe₂, and in 29 crystals whose d ln m/d ln V was 1 or more, another meta-GGA found no magnetic order in half, and typically differed by a factor of two in the rest."}, "notes": ["The values leave out spin–orbit coupling.", "The remaining notes are on the crystal's structure and ground state.", "r²SCAN puts the magnetic metals Cr, Fe and Co too low in energy beside many of their compounds, so one that has been made can seem unstable, most of all where that element is among its competing phases.", "r²SCAN can give a metal moments that are too large, or that the real one lacks, and can choose the wrong order."], "caution": "Some of these results are doubtful; see the notes after them.", "structure": {"cell": {"a": 13.893, "b": 3.836, "c": 5.45, "beta": 101.13}, "sites": [["Co", "2a", 0, 0, 0], ["Co", "4i", 0.2045, 0, 0.5971], ["Pt", "2c", 0, 0, 0.5], ["Pt", "4i", 0.2016, 0, 0.1078], ["Pt", "4i", 0.3966, 0, 0.6945], ["Pt", "4i", 0.4007, 0, 0.199]], "relaxed_in": "r²SCAN", "starting_structure": "a calculated one from the Alexandria database"}, "values": {"log_moment_slope_with_log_volume": 0.54, "hydrostatic_bulk_modulus_GPa": 240}, "ground_state": {"method": "r²SCAN", "program": "dft", "energy_above_hull_meV_per_atom": 22, "magnetic_order": "ferromagnetic"}, "notes_on_the_results": {"notes": ["Those differ slightly, which adds to the error of any difference between the runs, and can by itself fail a check.", "With 2% less and more volume (steps of 0.02 in ln V), and the shape and atoms relaxed, in the same magnetic order, the pressure changes by +5.05 and −4.54 GPa, which is a bulk modulus of 240 GPa. Each 1% of volume changes a by 0.34%, b by 0.31% and c by 0.35%, and the angles too.", "The integral of the spin density's size, which is 0.97 μB per atom, changes by −1.07% when squeezed and by +1.07% when stretched, so d ln m/d ln V is 0.54. The net moment changes by −0.096 and +0.095 μB per formula unit."]}, "run_times": {"this_property": ["r²SCAN relaxation in a fixed cell, 6 runs (10 atoms, 756 k-points, spin-polarised): from 3.0 min (2 steps) to 5.9 min (4 steps) on 16 vCPUs (AMD EPYC), summing to 28 min.", "r²SCAN relaxation in a fixed cell, 3 runs (10 atoms, 756 k-points, spin-polarised): from 54 s (2 steps) to 82 s (3 steps) on 16 vCPUs (AMD EPYC), summing to 3.2 min.", "Together these used 8.2 vCPU-hours."]}}